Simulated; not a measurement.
{"formula": "Ba8P5", "space_group": "C2/m", "property": "relaxed structure and formation energy", "method": {"name": "r²SCAN+rVV10", "program": "dft", "known_error": "On compounds with a large volume per atom in our tests, it missed measured formation enthalpies by 0.06 eV per atom and volumes by 1.7% on average. Its competing phases and elements may have used any of our builds. Put on one zero, their energies agreed within 0.13 meV per atom in nine of ten, but about one magnetic run in fifty ended in another state."}, "notes": ["A learned potential took the relaxation's first steps, and DFT finished it. No distortion of lower symmetry was looked for, except any that an order of spins or orbitals brings, so the crystal may be unstable against one.", "The hull is built from a list of measured and predicted phases of these elements, in the same method. Most of those were relaxed by a learned potential and then loosely by DFT, which in a few left the potential's cell as it was.", "A label such as Ba1 counts that element's sites, in the structure's order.", "The formation energy is relative to bcc Ba and black P (measured enthalpies usually start from red P or else from white P, which lies higher).", "Our list of phases has no other structure of this formula, so none was compared."], "caution": "Some of these results are doubtful; see the notes after them.", "values": {"formation_energy_eV_per_atom": -1.119, "energy_above_hull_meV_per_atom": 98, "cohesive_energy_eV_per_atom": 3.85, "band_gap_eV": 0.0, "states_at_fermi_level_per_eV_per_atom": 0.21, "unenhanced_sommerfeld_coefficient_mJ_per_K2_per_mol_of_atoms": 0.5, "density_g_per_cm3": 3.66, "volume_Å3_per_atom": 43.79, "magnetic_order": "ferromagnetic", "kind_of_order_is_decided_in_this_method": false, "net_moment_μB_per_formula_unit": 0.96, "dimensions_of_bonding": 3, "is_polar": false, "nearest_neighbours_Å": {"Ba–P": 3.06}, "neighbours": {"Ba1": "4 P (3 at 3.23 and 1 at 3.26 Å) [BaP₄, with angles of 83, 96, 99 and 130°]", "Ba2": "3 P (1 at 3.06 and 2 at 3.10 Å) [BaP₃, with angles of 91 and 97°]", "Ba3": "4 P (1 at 3.14, 2 at 3.26 and 1 at 3.28 Å) [BaP₄, with angles of 83 to 139°]", "P1": "6 Ba (2 at 3.26 and 4 at 3.28 Å)", "P2": "6 Ba (2 at 3.10, 2 at 3.23 and 2 at 3.26 Å)", "P3": "6 Ba at 3.06 to 3.26 Å"}, "lowest_mixture_of_other_formulas": [{"formula": "Ba5P3", "space_group": "P6_3/mcm", "share_of_atoms": 0.615, "formation_energy_eV_per_atom": -1.191, "structure_is_by_analogy": true}, {"formula": "Ba3P2", "space_group": "I-42d", "share_of_atoms": 0.385, "formation_energy_eV_per_atom": -1.259, "structure_is_from": "the Materials Project"}], "energy_above_that_mixture_meV_per_atom": 98}, "structure": {"cell": {"a": 15.108, "b": 9.333, "c": 10.715, "beta": 131.1}, "sites": [["Ba", "4i", 0.004, 0, 0.6996], ["Ba", "4i", 0.4637, 0, 0.6657], ["Ba", "8j", 0.2224, 0.2186, 0.1684], ["P", "2a", 0, 0, 0], ["P", "4h", 0, 0.2631, 0.5], ["P", "4i", 0.2856, 0, -0.0006]], "relaxed_in": "r²SCAN+rVV10", "before_relaxation": {"source": "a calculated one from the Alexandria database", "space_group": "C2/m", "cell": {"a": 15.342, "b": 9.399, "c": 10.952, "beta": 131.91}, "sites": [["Ba", "4i", 0.0026, 0, 0.6995], ["Ba", "4i", 0.4651, 0, 0.6612], ["Ba", "8j", 0.2209, 0.2213, 0.1646], ["P", "2a", 0, 0, 0], ["P", "4h", 0, 0.26, 0.5], ["P", "4i", 0.2838, 0, 0.0028]]}}, "notes_on_the_results": {"notes": ["The states at the Fermi level are averaged over about 0.1 eV. Its bands overlap so little that this average may be what gives it most of them, so they and the Sommerfeld coefficient are only rough.", "Through their 4 P, Ba1 and Ba3 each share edges with 5 Ba, and corners with 10 Ba (Ba–P–Ba 90 to 180°). Through its 3 P, Ba2 shares edges with 3 Ba, and corners with 9 Ba (Ba–P–Ba 90 to 171°).", "The magnetic order is undecided, since a rougher run with opposed spins, which are slight within the atomic spheres, ended near or below parallel spins and wasn't followed up. DFT often gives a metal weak moments that the real one lacks, so this one's may not be real.", "It has no gap, as the valence and conduction bands overlap, by at least 0.17 eV."]}, "run_times": {"relaxation_and_ground_state": ["The learned potential PET-MAD, first guess at the structure, which DFT may not use (13 atoms): 12 s on 4 vCPUs (AMD EPYC).", "r²SCAN+rVV10 single point (13 atoms, 18 k-points, spin-polarised): 24 s on 4 vCPUs (AMD EPYC).", "r²SCAN+rVV10 single point, 10 runs (light settings): from 8 s (13 atoms, 96 k-points) to 50 s (26 atoms, 48 k-points, spin-polarised) on 16 vCPUs (AMD EPYC), summing to 3.5 min.", "r²SCAN+rVV10 relaxation, 5 runs (13 atoms): from 17 s (72 k-points, 5 steps) to 31 s (4×4×4 k-mesh, spin-polarised, 6 steps) on 16 vCPUs (AMD EPYC), summing to 1.9 min.", "r²SCAN+rVV10 single point with band energies, 3 runs (13 atoms, 180 k-points, spin-polarised): from 23 s (bands at 5 k-points) to 46 s (bands at 106 k-points) on 16 vCPUs (AMD EPYC), summing to 97 s.", "Together these used 1.9 vCPU-hours."]}}